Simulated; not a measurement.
{"material": "amorphous SiO₂/largely crystalline HfO₂ with an oxide layer of 50% Mg and 50% Th", "family": "dipole layers between amorphous silica and largely crystalline hafnia", "design": {"dopant": "Th", "codopant": "Mg", "share": 50}, "added_cations_1e14_per_cm2": {"Mg": 3.63, "Th": 3.63}, "method": "Learned potentials made this structure. NEP89 quenched the two films, and PET-MAD relaxed them, and then, with every mass set to 25 u, melted the middle of the stack at 5000 K, held it at 3200 K for 4.5 ps, cooled it to 1400 K in 9 ps and then to 100 K, and relaxed it. r²SCAN at 500 eV (PAW, Γ point, dipole correction) then relaxed it for up to 12 steps, towards 0.12 eV/Å. Atoms tagged 0 stayed where the potentials put them, and those tagged 2 moved as one body. The undoped stacks' and crystalline oxides' values were calculated beforehand in the DFT code, with the same PAW files. A threshold shift is the vacuum step of a blank, which is the same stack with a layer of HfO₂, less this stack's.", "check_against_measurements": "This method missed its check: for six elements, differences between mean shifts were 0.32 V off, where 0.25 was allowed and predicting no change gives 0.44. That supports a large change's direction, and not its size. The other quantities are unchecked. No measured shift was compared for Th.", "limits": "There is no silicon channel, gate metal or fixed charge, and the layer was put at the interface by hand. The potentials have no explicit long-range electrostatics. PET-MAD's energies favour large dipoles more than r²SCAN's do, so it probably exaggerates differences between layers. The slab's free faces can set its gap. The melt's height is fixed by an assumed volume for each oxide, which the added thickness mostly repeats.", "note": "This is one small glass. Its step scatters from glass to glass by 0.6 to 1.2 V, depending on the layer, so only the mean of many is a prediction. A state's shares are as the DFT code divides it among the atoms, and another division would give other shares.", "zero_of_the_shifts": "The blank only adds HfO₂ to HfO₂, which should shift nothing, yet its vacuum step lies 0.26 ± 0.05 V from that of the stack with no layer, for an unknown cause. So the zero of these shifts is unsure by about that much, and those from the blank were mostly more negative than the measured ones.", "threshold_shift_of_all_cells_V": {"mean": -0.279, "standard_error": 0.066, "cells": 128, "mean_from_the_stack_with_no_layer": -0.014}, "r2SCAN": {"vacuum_step_hafnia_less_silica_eV": -0.97, "slab_gap_eV": 4.148, "highest_filled_state_shares": {"O": 0.91, "Si": 0.01, "Hf": 0.0, "Th": 0.07, "Mg": 0.01}, "lowest_empty_state_shares": {"O": 0.4, "Si": 0.0, "Hf": 0.59, "Th": 0.0, "Mg": 0.0}, "threshold_shift_V": 0.236, "largest_force_left_eV_per_angstrom": 0.071, "dopants": {"Mg": {"effective_coordination_number": 4.86, "oxygen_bond_angstrom": 2.064, "share_of_its_oxygens_on_Si": 0.65, "share_of_its_oxygens_on_Hf": 0.4}, "Th": {"effective_coordination_number": 5.63, "oxygen_bond_angstrom": 2.339, "share_of_its_oxygens_on_Si": 0.71, "share_of_its_oxygens_on_Hf": 0.24}}, "Si_O_Si_bridges": 37, "oxygens_on_one_Si": 22, "O_O_bonds": 0}, "structure_from_the_learned_potentials": {"cell_angstrom": [10.5, 10.5, 29.0], "elements": "O O Si O O O O O O O Si O O O Si Si O O Si Si O O Si Si O O Si O Si Si O Si Si Si Si Si O Si Si O Si O Si O O O O O Si O O O O O O Si O O O O O O O Si O O Si O O O O O O Hf Hf Hf O O O Hf O O O O O Hf O O O Hf Hf Hf O O O Hf O O O O O Hf O O O O O O O Hf O O O O Hf O Hf O O Hf Hf O O O Hf O O O O O Hf O Hf Hf Hf Hf O Hf O O O Hf O Hf Th O O O O O Mg O Th Mg Mg O Th O O Mg O O O Th", "tags": "10100010110100101111011010000011100011111111101011110000100000100001011122112221211122111112122221211212212122121111121221112222222111121112222111111111111111111111", "positions_angstrom": [[8.79, 9.146, 10.314], [10.096, 2.97, 6.414], [9.842, 10.319, 10.796], [10.276, 7.886, 8.537], [8.275, 9.634, 7.894], [0.673, 5.413, 7.655], [6.002, 4.461, 11.695], [6.567, 9.819, 5.749], [0.996, 6.27, 10.112], [7.957, 3.392, 10.756], [7.968, 6.648, 6.763], [6.433, 0.127, 16.14], [10.433, 0.871, 7.958], [6.603, 4.826, 8.755], [4.546, 6.66, 15.452], [10.237, 1.318, 6.404], [3.997, 0.423, 16.107], [8.12, 4.789, 13.76], [6.36, 10.072, 12.894], [1.426, 4.853, 10.735], [8.426, 7.992, 5.907], [1.941, 1.729, 9.624], [5.086, 9.883, 15.489], [3.906, 7.888, 8.313], [1.886, 5.124, 12.266], [9.047, 0.356, 5.779], [1.273, 0.52, 8.789], [5.052, 3.951, 6.933], [8.095, 9.594, 6.281], [8.754, 8.41, 8.845], [7.829, 6.028, 10.776], [4.332, 8.458, 11.416], [3.178, 2.705, 10.083], [2.573, 0.771, 6.249], [4.541, 2.48, 7.384], [5.128, 10.182, 6.414], [2.92, 8.486, 12.233], [9.066, 5.223, 15.05], [8.973, 0.764, 13.464], [9.74, 7.343, 13.045], [6.979, 4.73, 10.377], [6.902, 2.378, 17.386], [0.792, 9.418, 16.432], [3.576, 2.72, 11.627], [9.826, 5.521, 18.009], [2.347, 10.496, 7.685], [5.483, 9.689, 11.585], [4.578, 6.407, 8.164], [9.443, 2.982, 10.257], [0.143, 3.787, 11.092], [5.14, 7.148, 11.885], [9.486, 1.389, 10.446], [7.896, 7.128, 8.332], [5.435, 1.147, 7.096], [3.135, 2.264, 6.588], [9.962, 4.317, 7.376], [7.423, 0.89, 12.802], [4.354, 2.448, 8.99], [2.32, 7.533, 8.074], [6.473, 6.124, 6.406], [8.878, 5.3, 6.653], [1.109, 0.936, 5.569], [4.046, 8.47, 9.803], [0.96, 6.769, 8.549], [9.624, 3.639, 8.823], [4.681, 8.892, 7.299], [5.628, 5.337, 7.556], [2.513, 4.19, 9.777], [3.78, 10.468, 5.49], [7.333, 8.882, 13.439], [0.116, 5.071, 14.531], [0.738, 10.041, 9.999], [5.694, 5.591, 21.5], [6.949, 2.089, 23.081], [8.48, 3.823, 18.121], [5.271, 2.127, 16.104], [8.418, 5.593, 21.686], [5.695, 2.09, 21.499], [5.657, 0.34, 23.456], [3.265, 7.433, 18.255], [5.656, 7.346, 23.455], [8.648, 6.716, 15.668], [4.851, 8.294, 15.426], [1.908, 8.842, 17.487], [0.402, 3.842, 23.447], [9.534, 7.341, 21.974], [9.968, 9.41, 17.469], [9.717, 7.502, 19.674], [7.044, 3.758, 19.643], [3.126, 3.816, 18.05], [8.093, 0.297, 17.334], [6.952, 9.088, 23.081], [8.995, 0.147, 14.978], [3.17, 2.092, 21.695], [5.698, 9.086, 21.497], [9.532, 3.841, 21.973], [0.403, 0.341, 23.448], [7.253, 5.503, 17.829], [8.419, 9.09, 21.687], [4.501, 4.061, 19.635], [1.761, 7.445, 19.663], [4.282, 7.344, 21.985], [1.784, 0.377, 19.211], [8.099, 7.339, 23.504], [2.844, 3.841, 23.507], [4.514, 7.128, 19.822], [5.656, 3.844, 23.456], [2.23, 5.636, 17.934], [8.097, 3.841, 23.499], [1.694, 9.09, 23.081], [9.734, 3.721, 19.788], [0.402, 7.341, 23.448], [7.481, 8.893, 17.714], [5.546, 5.828, 14.498], [5.97, 5.568, 19.424], [4.352, 2.058, 18.052], [0.54, 2.018, 19.343], [0.445, 5.585, 21.491], [3.087, 6.342, 14.746], [1.696, 5.589, 23.08], [6.951, 5.591, 23.08], [1.575, 2.632, 17.537], [7.054, 7.308, 19.587], [9.841, 0.304, 19.9], [9.533, 0.342, 21.975], [3.167, 9.094, 21.695], [2.843, 0.342, 23.51], [3.168, 5.593, 21.694], [0.442, 2.089, 21.493], [8.099, 0.34, 23.502], [4.283, 0.342, 21.986], [4.698, 0.335, 19.926], [8.464, 7.132, 18.031], [0.58, 9.207, 19.395], [6.023, 9.139, 19.364], [4.284, 3.844, 21.984], [1.776, 3.779, 19.672], [5.852, 2.06, 19.396], [4.538, 9.052, 18.074], [0.444, 9.086, 21.493], [8.415, 2.09, 21.687], [1.696, 2.091, 23.079], [2.842, 7.341, 23.508], [0.761, 5.575, 19.408], [7.108, 6.635, 12.777], [9.852, 10.308, 12.432], [3.914, 3.622, 16.068], [8.947, 3.935, 16.084], [9.54, 2.284, 13.49], [1.142, 0.388, 15.962], [7.176, 3.167, 12.914], [9.513, 1.896, 17.76], [1.359, 7.24, 13.386], [9.085, 8.474, 14.542], [0.417, 3.796, 13.06], [4.576, 6.32, 17.072], [0.405, 2.422, 15.677], [7.108, 0.438, 19.114], [5.67, 2.792, 14.226], [3.429, 0.235, 18.12], [5.211, 10.414, 13.962], [1.904, 3.001, 14.117], [0.524, 8.444, 15.192], [3.879, 4.032, 13.546]]}, "structure_after_r2SCAN": {"cell_angstrom": [10.5, 10.5, 29.0], "elements": "O O Si O O O O O O O Si O O O Si Si O O Si Si O O Si Si O O Si O Si Si O Si Si Si Si Si O Si Si O Si O Si O O O O O Si O O O O O O Si O O O O O O O Si O O Si O O O O O O Hf Hf Hf O O O Hf O O O O O Hf O O O Hf Hf Hf O O O Hf O O O O O Hf O O O O O O O Hf O O O O Hf O Hf O O Hf Hf O O O Hf O O O O O Hf O Hf Hf Hf Hf O Hf O O O Hf O Hf Th O O O O O Mg O Th Mg Mg O Th O O Mg O O O Th", "tags": "10100010110100101111011010000011100011111111101011110000100000100001011122112221211122111112122221211212212122121111121221112222222111121112222111111111111111111111", "positions_angstrom": [[8.776, 9.159, 10.306], [10.096, 2.97, 6.414], [9.835, 10.327, 10.771], [10.276, 7.886, 8.537], [8.275, 9.634, 7.894], [0.673, 5.413, 7.655], [6.007, 4.509, 11.656], [6.567, 9.819, 5.749], [0.988, 6.274, 10.106], [7.965, 3.403, 10.751], [7.968, 6.648, 6.763], [6.428, 0.136, 16.003], [10.433, 0.871, 7.958], [6.603, 4.826, 8.755], [4.585, 6.666, 15.33], [10.237, 1.318, 6.404], [3.992, 0.438, 15.973], [8.192, 4.872, 13.629], [6.354, 10.111, 12.81], [1.443, 4.849, 10.685], [8.426, 7.992, 5.907], [1.929, 1.734, 9.617], [5.076, 9.891, 15.374], [3.906, 7.888, 8.313], [1.927, 5.142, 12.196], [9.047, 0.356, 5.779], [1.273, 0.52, 8.789], [5.052, 3.951, 6.933], [8.095, 9.594, 6.281], [8.754, 8.41, 8.845], [7.871, 6.035, 10.724], [4.338, 8.488, 11.378], [3.167, 2.707, 10.054], [2.573, 0.771, 6.249], [4.541, 2.48, 7.384], [5.128, 10.182, 6.414], [2.94, 8.557, 12.194], [9.117, 5.299, 14.928], [8.934, 0.842, 13.372], [9.732, 7.402, 12.907], [6.991, 4.747, 10.36], [6.953, 2.387, 17.193], [0.826, 9.456, 16.252], [3.581, 2.73, 11.585], [9.854, 5.534, 17.814], [2.347, 10.496, 7.685], [5.512, 9.699, 11.494], [4.578, 6.407, 8.164], [9.442, 2.983, 10.25], [0.166, 3.791, 11.048], [5.132, 7.163, 11.819], [9.479, 1.391, 10.412], [7.896, 7.128, 8.332], [5.435, 1.147, 7.096], [3.135, 2.264, 6.588], [9.962, 4.317, 7.376], [7.403, 0.924, 12.7], [4.354, 2.448, 8.99], [2.32, 7.533, 8.074], [6.473, 6.124, 6.406], [8.878, 5.3, 6.653], [1.109, 0.936, 5.569], [4.033, 8.501, 9.777], [0.96, 6.769, 8.549], [9.624, 3.639, 8.823], [4.681, 8.892, 7.299], [5.628, 5.337, 7.556], [2.513, 4.19, 9.711], [3.78, 10.468, 5.49], [7.329, 8.946, 13.399], [0.168, 5.211, 14.425], [0.736, 10.035, 9.995], [5.717, 5.602, 21.28], [6.972, 2.1, 22.861], [8.499, 3.836, 17.931], [5.312, 2.126, 15.937], [8.44, 5.604, 21.466], [5.718, 2.101, 21.279], [5.68, 0.351, 23.236], [3.28, 7.451, 18.069], [5.678, 7.357, 23.235], [8.667, 6.775, 15.553], [4.868, 8.299, 15.285], [1.927, 8.842, 17.291], [0.425, 3.853, 23.228], [9.556, 7.352, 21.754], [10.007, 9.476, 17.279], [9.748, 7.517, 19.458], [7.056, 3.785, 19.442], [3.149, 3.832, 17.863], [8.137, 0.315, 17.143], [6.974, 9.099, 22.861], [8.988, 0.273, 14.904], [3.192, 2.103, 21.475], [5.72, 9.097, 21.278], [9.554, 3.852, 21.753], [0.426, 0.352, 23.228], [7.279, 5.502, 17.618], [8.442, 9.101, 21.467], [4.511, 4.083, 19.446], [1.797, 7.462, 19.475], [4.304, 7.355, 21.766], [1.811, 0.382, 19.027], [8.121, 7.35, 23.284], [2.866, 3.852, 23.288], [4.534, 7.16, 19.624], [5.678, 3.855, 23.236], [2.254, 5.653, 17.732], [8.119, 3.852, 23.28], [1.717, 9.101, 22.861], [9.758, 3.729, 19.583], [0.424, 7.352, 23.228], [7.527, 8.914, 17.526], [5.607, 5.845, 14.398], [5.969, 5.59, 19.186], [4.395, 2.091, 17.874], [0.569, 2.028, 19.14], [0.468, 5.596, 21.272], [3.126, 6.355, 14.639], [1.718, 5.6, 22.86], [6.973, 5.602, 22.861], [1.621, 2.618, 17.365], [7.071, 7.308, 19.372], [9.857, 0.312, 19.684], [9.555, 0.353, 21.755], [3.19, 9.105, 21.475], [2.866, 0.353, 23.29], [3.19, 5.604, 21.474], [0.465, 2.1, 21.273], [8.121, 0.351, 23.283], [4.306, 0.353, 21.766], [4.72, 0.345, 19.708], [8.476, 7.133, 17.821], [0.599, 9.22, 19.19], [6.059, 9.149, 19.149], [4.306, 3.855, 21.764], [1.8, 3.801, 19.478], [5.901, 2.072, 19.198], [4.572, 9.064, 17.861], [0.467, 9.098, 21.273], [8.438, 2.102, 21.467], [1.719, 2.102, 22.86], [2.864, 7.352, 23.288], [0.79, 5.597, 19.199], [7.117, 6.695, 12.698], [9.839, 10.346, 12.411], [3.933, 3.626, 15.886], [8.997, 3.979, 15.91], [9.474, 2.369, 13.354], [1.21, 0.404, 15.755], [7.239, 3.235, 12.857], [9.555, 1.917, 17.567], [1.358, 7.262, 13.266], [9.105, 8.55, 14.391], [0.397, 3.892, 12.994], [4.638, 6.306, 16.951], [0.425, 2.41, 15.522], [7.132, 0.453, 18.926], [5.729, 2.821, 14.109], [3.471, 0.268, 17.964], [5.179, 10.447, 13.85], [1.872, 3.042, 13.986], [0.516, 8.487, 15.023], [3.891, 4.052, 13.465]]}, "run_times": ["melt and quench of 2 cells with the learned potential PET-MAD, 64 runs (164 atoms): 2,047 to 6,307 s each on 4 vCPUs (AMD EPYC, Intel Xeon).", "r²SCAN relaxation, 128 runs (164 atoms): 174 to 1,179 s each on 16 vCPUs (AMD EPYC, Intel Xeon).", "HSE06 single point, 4 runs (164 atoms): 700 to 747 s each on 16 vCPUs (AMD EPYC)."]}